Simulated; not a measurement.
{"formula": "Tl2Zr3OF12", "space_group": "R-3m", "property": "Raman spectrum", "method": {"name": "harmonic modes at Γ, from force constants, Born charges and Raman tensors by perturbation theory in r²SCAN, with Placzek's formula for a powder's areas at 532 nm and 300 K, off resonance", "program": "The DFT code, with our own scripts for the modes, their symmetries and their areas", "known_error": "In our tests on 40 insulators, half of 110 measured Raman lines were met within 1.4%, and nine in ten within 7%; the line of largest area was the one that is measured strongest in 8 of 10 crystals (whose spectra we took from memory), and no efficiency was set against a measured one."}, "notes": ["Strongest means of largest area. Widths aren't calculated, and a narrow line may stand taller.", "Only a few kinds of bond are examined in naming a mode's motion, so it may also stretch others.", "The vibrations are calculated without spin–orbit coupling, which can shift them with such heavy atoms.", "The remaining notes are on the crystal's structure and ground state.", "The gap of a halide in r²SCAN is typically 25 to 35% too narrow, by our tests."], "caution": "Some of these results are doubtful; see the notes after them.", "structure": {"cell": {"a": 7.742, "c": 29.855}, "sites": [["Tl", "3a", 0, 0, 0], ["Tl", "3b", 0, 0, 0.5], ["Tl", "6c", 0, 0, 0.1387], ["Zr", "18h", 0.1511, 0.8489, 0.2729], ["O", "6c", 0, 0, 0.2878], ["F", "18f", 0.3517, 0, 0], ["F", "18h", 0.1118, 0.8882, 0.5947], ["F", "18h", 0.1435, 0.8565, 0.2062], ["F", "18h", 0.1645, 0.8355, 0.9254]], "relaxed_in": "r²SCAN", "starting_structure": "a measured one from the Crystallography Open Database"}, "values": {"lines_allowed_by_symmetry": 28, "strongest_line_cm-1": 498, "strongest_line_percent_of_area": 13, "strongest_line_efficiency_1e-9_per_cm_per_sr": 24, "total_efficiency_1e-9_per_cm_per_sr": 190, "lines": [{"frequency_cm-1": 35, "symmetry": "Eg", "area_percent_of_strongest": null, "kinetic_energy_and_motion": "Tl 98%"}, {"frequency_cm-1": 45, "symmetry": "A1g", "area_percent_of_strongest": null, "kinetic_energy_and_motion": "Tl 100%"}, {"frequency_cm-1": 69, "symmetry": "Eg", "area_percent_of_strongest": 36, "kinetic_energy_and_motion": "Zr 53%, F 44%"}, {"frequency_cm-1": 112, "symmetry": "Eg", "area_percent_of_strongest": 2, "kinetic_energy_and_motion": "F 99%"}, {"frequency_cm-1": 146, "symmetry": "Eg", "area_percent_of_strongest": 23, "kinetic_energy_and_motion": "F 71%, Zr 28%"}, {"frequency_cm-1": 169, "symmetry": "Eg", "area_percent_of_strongest": 8, "kinetic_energy_and_motion": "F 79%, Zr 19%"}, {"frequency_cm-1": 170, "symmetry": "A1g", "area_percent_of_strongest": 8, "kinetic_energy_and_motion": "F 94%"}, {"frequency_cm-1": 175, "symmetry": "A1g", "area_percent_of_strongest": 41, "kinetic_energy_and_motion": "Zr 47%, F 39%"}, {"frequency_cm-1": 188, "symmetry": "Eg", "area_percent_of_strongest": 86, "kinetic_energy_and_motion": "F 94%"}, {"frequency_cm-1": 214, "symmetry": "Eg", "area_percent_of_strongest": 14, "kinetic_energy_and_motion": "Zr 54%, F 46%"}, {"frequency_cm-1": 223, "symmetry": "A1g", "area_percent_of_strongest": 5, "kinetic_energy_and_motion": "F 63%, O 26%"}, {"frequency_cm-1": 244, "symmetry": "Eg", "area_percent_of_strongest": 8, "kinetic_energy_and_motion": "F 79%, Zr 20%"}, {"frequency_cm-1": 256, "symmetry": "Eg", "area_percent_of_strongest": 67, "kinetic_energy_and_motion": "F 60%, Zr 39%"}, {"frequency_cm-1": 274, "symmetry": "A1g", "area_percent_of_strongest": "<1", "kinetic_energy_and_motion": "F 87%"}, {"frequency_cm-1": 280, "symmetry": "Eg", "area_percent_of_strongest": "<1", "kinetic_energy_and_motion": "F 87%"}, {"frequency_cm-1": 313, "symmetry": "A1g", "area_percent_of_strongest": 3, "kinetic_energy_and_motion": "F 80%, Zr 20%"}, {"frequency_cm-1": 328, "symmetry": "Eg", "area_percent_of_strongest": 30, "kinetic_energy_and_motion": "F 92%; stretches Zr–F"}, {"frequency_cm-1": 337, "symmetry": "A1g", "area_percent_of_strongest": 1, "kinetic_energy_and_motion": "F 72%, Zr 19%"}, {"frequency_cm-1": 357, "symmetry": "Eg", "area_percent_of_strongest": 22, "kinetic_energy_and_motion": "F 67%, Zr 28%; stretches Zr–F"}, {"frequency_cm-1": 373, "symmetry": "A1g", "area_percent_of_strongest": 25, "kinetic_energy_and_motion": "Zr 50%, F 44%"}, {"frequency_cm-1": 394, "symmetry": "Eg", "area_percent_of_strongest": 38, "kinetic_energy_and_motion": "F 93%; stretches Zr–F"}, {"frequency_cm-1": 411, "symmetry": "A1g", "area_percent_of_strongest": 58, "kinetic_energy_and_motion": "F 51%, O 41%"}, {"frequency_cm-1": 426, "symmetry": "Eg", "area_percent_of_strongest": 12, "kinetic_energy_and_motion": "F 92%; stretches Zr–F"}, {"frequency_cm-1": 498, "symmetry": "Eg", "area_percent_of_strongest": 100, "kinetic_energy_and_motion": "F 77%, Zr 18%; stretches Zr–F"}, {"frequency_cm-1": 504, "symmetry": "Eg", "area_percent_of_strongest": 5, "kinetic_energy_and_motion": "F 96%; stretches Zr–F"}, {"frequency_cm-1": 529, "symmetry": "A1g", "area_percent_of_strongest": 64, "kinetic_energy_and_motion": "F 99%; stretches Zr–F"}, {"frequency_cm-1": 570, "symmetry": "A1g", "area_percent_of_strongest": 99, "kinetic_energy_and_motion": "F 70%, Zr 29%; stretches Zr–F"}, {"frequency_cm-1": 658, "symmetry": "Eg", "area_percent_of_strongest": 23, "kinetic_energy_and_motion": "O 76%, F 21%; stretches Zr–O"}], "optical_modes_by_where_symmetry_allows_them": {"Raman": "11A1g + 17Eg", "infrared": "13A2u + 18Eu", "neither Raman nor infrared": "5A1u + 6A2g"}, "mean_electronic_permittivity": 2.96}, "ground_state": {"method": "r²SCAN", "program": "dft", "energy_above_hull_meV_per_atom": 0, "magnetic_order": "none"}, "notes_on_the_results": {"notes": ["Its lines under 50 cm⁻¹ aren't counted among the strongest, in the shares or in the efficiencies. They lie close to the laser's own line, and their areas go nearly as the inverse square of an unsure frequency. As calculated, and in percent of the strongest line above 50 cm⁻¹, those areas are 9 at 35 and 10 at 45 cm⁻¹.", "The line at 570 cm⁻¹ is 99% as strong as the strongest, so a small error could make them change places.", "For the three strongest lines above 50 cm⁻¹, the sites with at least 15% of the kinetic energy are: F3 (48%) and Zr (18%) in the Eg line at 498 cm⁻¹; F3 (63%) and Zr (29%) in the A1g line at 570 cm⁻¹; F3 (64%) and F2 (29%) in the Eg line at 188 cm⁻¹. An element's sites are numbered in the structure's order.", "A separate calculation of its harmonic spectrum, by frozen waves, found no imaginary mode at its own wavevectors."]}, "run_times": {"this_property": ["r²SCAN DFPT Γ-point phonons, permittivity and Born charges with their ground state (36 atoms, 25 k-points, further k-points of its own for the field's response): 98 s on 16 vCPUs (Intel Xeon).", "r²SCAN DFPT Raman tensors and χ⁽²⁾ with their ground state (36 atoms, 2×2×2 k-mesh, 3×3×3 k-mesh for the density and further k-points of its own for the field's response): 2.7 min on 16 vCPUs (Intel Xeon).", "Together these used 70 vCPU-minutes."]}}